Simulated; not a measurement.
{"formula": "Rb2PrHoO4", "space_group": "P2/m", "property": "band gap", "method": {"name": "HSE06, without phonons or spin–orbit coupling", "program": "our DFT code", "known_error": "In our tests on crystals other than halides to which it gave 4 to 6 eV, HSE06 missed 14 measured band gaps by 0.4 eV on average, nearly always too narrow, and 28 edges of absorption by as much, either way."}, "notes": ["Real 4f levels can lie within the gap, and absorb light below it.", "Coordinates of k are in the reciprocal axes of the conventional cell.", "The remaining notes are on the crystal's structure and ground state.", "Pr and Ho are calculated as trivalent, with their 4f electrons held in the core, so those moments and levels are left out. Their PAW files are pslibrary's, regenerated with an added f projector that was set by agreement with VASP.", "Pr's filled 4f level can really lie above the anions' bands, and narrow the gap greatly. Pr₂O₃'s measured optical gap is 3.9 eV (quoted by Boust et al., arXiv:2110.00400), while in our test HSE06 gave 5.3 with Pr's 4f shell frozen."], "values": {"band_gap_eV": 4.7, "gap_type": "direct", "valence_top_at": "zone-boundary point k = (0.5, 0.5, −0.5)", "conduction_bottom_at": "zone-boundary point k = (0.5, 0.5, −0.5)", "least_direct_gap_eV": 4.7}, "structure": {"cell": {"a": 6.192, "b": 3.569, "c": 6.856, "beta": 107.52}, "sites": [["Rb", "1a", 0, 0, 0], ["Rb", "1e", 0.5, 0.5, 0], ["Pr", "1f", 0, 0.5, 0.5], ["Ho", "1g", 0.5, 0, 0.5], ["O", "2m", 0.2413, 0, 0.6809], ["O", "2n", 0.2863, 0.5, 0.3225]], "relaxed_in": "r²SCAN", "starting_structure": "a calculated one from the Alexandria database"}, "ground_state": {"method": "r²SCAN", "program": "our DFT code", "energy_above_hull_meV_per_atom": 18, "band_gap_eV": 3.69, "magnetic_order_without_4f_moments": "none"}, "run_times": {"this_property": ["Our DFT code, HSE06 single point with band energies (8 atoms, 48 k-points, bands at 4 k-points): 44 s on 16 vCPUs (Intel Xeon)."]}}